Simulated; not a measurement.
{"formula": "Ba3ZnAl4", "space_group": "Pmmn", "property": "optical response and colour of a metal", "method": {"name": "r²SCAN", "program": "dft", "known_error": "In our tests on 21 metals, its reflectance near 633 nm missed the measured one by 4 percentage points in the median, but by 19 to 28 in copper, TiN and AuAl₂, and in an earlier test by 38 in VN."}, "notes": ["The spectrum is that of independent particles, without local fields or spin–orbit coupling. The free electrons' damping isn't calculated, but taken as 0.1 eV. The transitions between bands are smeared by 0.1 eV, and their lifetimes, which would smooth peaks and dips, are left out.", "A reflectance is a flat surface's at normal incidence, and the colour is that of its mirror reflection in daylight. They and ε are means over polarisations. The film is free-standing and has that mean ε, and the sunlight is AM1.5G. The sphere is far smaller than the wavelength, and a value for a range is a mean over photon energy. The dip is the lowest clear local minimum from 390 to 750 nm, and its place is only rough.", "The lowest plasmon is taken as the first energy at which ε₁ rises through zero with an ε₂ under 2, or under 5 if that zero is sharp. The strongest peak of energy loss can lie far higher. Over 8 eV ε₁ often grazes zero, so the plasmon can be many eV wide, and another zero could have counted. Its energy hasn't been tested against measurement."], "values": {"unscreened_plasma_energy_of_free_electrons_eV": 2.04, "least_unscreened_plasma_energy_over_polarisations_eV": 1.02, "polarisation_of_plasmon_and_onset": "along a", "lowest_plasmon_eV": 10.05, "interband_onset_eV": null, "reflectance_percent": {"450 nm": 49, "550 nm": 52, "633 nm": 51, "650 nm": 52}, "permittivity_at_633_nm": {"ε1": 2.5, "ε2": 19}, "dip_in_reflectance": {"wavelength_nm": 390, "reflectance_percent": 47}, "interband_ε2": {"0.5 eV": 17, "0.75 eV": 15, "1 eV": 23, "1.25 eV": 24, "1.5 eV": 22, "2 eV": 19, "3 eV": 11, "5 eV": 4.5}, "colour_CIELAB": {"L*": 77, "a*": -2, "b*": 2, "C*": 3}, "sunlight_absorbed_by_an_opaque_piece_percent": 49, "daylight_through_a_10_nm_film_percent": 25, "width_of_hyperbolic_range_eV": 0.0, "absorption_of_a_small_sphere_in_water_um2_per_um3": {"400 to 700 nm": 17, "700 to 1350 nm": 4.8}, "mean_interband_ε2_from_800_to_2500_nm": 20}, "structure": {"origin_choice": 2, "cell": {"a": 6.22, "b": 12.941, "c": 6.259}, "sites": [["Ba", "2a", 0.25, 0.25, 0.0268], ["Ba", "4e", 0.25, 0.5034, 0.6904], ["Zn", "2b", 0.25, 0.75, 0.8213], ["Al", "4e", 0.25, 0.6439, 0.1898], ["Al", "4f", 0.5094, 0.25, 0.5237]], "relaxed_in": "r²SCAN", "starting_structure": "a calculated one from the Alexandria database"}, "ground_state": {"method": "r²SCAN", "program": "dft", "energy_above_hull_meV_per_atom": 18, "magnetic_order": "none"}, "notes_on_the_results": {"notes": ["The free electrons' plasma energy is 2.04 eV (3.1 along a, 1.0 along b and 1.4 along c). The plasmon is given for light polarised along a, where the crystal conducts best. That polarisation's ε₁ first rises through zero at 0.65 eV, but with an ε₂ of 17 that is too damped to count as a plasmon. The lowest zero that is sharp, or has little loss, is the plasmon at 10.05 eV.", "Up to 8 eV, the mean ε₂ of the transitions between bands has a local peak of 24 at 1.2 eV. For light polarised along a, the ε₂ of the transitions between bands is already over 1 at 0.3 eV, the lowest energy that is looked at, so no onset is given. A clear window, in which it stays under 1 just above the plasmon, is looked for only where the plasmon lies under 5 eV.", "At 633 nm, by axis, ε is −0.53 + 16i along a, 4.5 + 19i along b and 3.7 + 23i along c. Depending on the polarisation, it reflects 51% along a, 49% along b and 54% along c, a contrast of 4 points by the unrounded values.", "The absorption of a small sphere of it in water has no strong, clear peak between 0.5 and 5 eV, but rises to 121 μm² per μm³ by 5 eV. The sphere's plasmon needs ε₁ near −3.5 and a small ε₂.", "From 0.3 eV, the lowest energy that is looked at, to 0.64 eV, ε₁ is negative for one polarisation and positive for another, and that is the widest of several such stretches. But to count as hyperbolic it has to be larger in size than ε₂ in both, and no such range is 0.05 eV wide. Within that stretch it comes nearest at 0.30 eV, where ε is −57 + 58i along a, 23 + 24i along b and 15 + 30i along c."]}, "run_times": {"this_property": ["r²SCAN single point with independent-particle optics (16 atoms, 144 k-points, 165 empty bands, k·p interpolation between the k-points): 25 min on 16 vCPUs (AMD EPYC)."]}}